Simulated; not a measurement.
{"formula": "Li3TmBi2Se6", "space_group": "C2/m", "property": "refractive index and optical absorption", "method": {"name": "r²SCAN by independent particles, moved to HSE06's gap, without excitons, local fields, phonons or spin–orbit coupling", "program": "our DFT code", "known_error": "We have no test with 4f electrons held in the core, and in our tests on 54 other crystals with direct gaps over 1.2 eV, it missed the refractive index measured below the gap by 3% on average."}, "notes": ["If p, d or f levels of Bi form a band edge, spin–orbit coupling mixes them, which can brighten a weak or forbidden transition, though not one that parity forbids, and can shrink the spread between polarisations. The 4f electrons of Tm are held in the core, so every transition from or to them is missing, and the real crystal can absorb light below these onsets.", "The onsets share the error of HSE06's gap. In our tests on 56 compounds of Tl, Pb or Bi, HSE06 without spin–orbit coupling missed the measured gap by 0.5 eV on average, and was usually too wide.", "Coordinates of k are in the reciprocal axes of the conventional cell.", "The remaining notes are on the crystal's structure and ground state.", "Tm is calculated as trivalent, with its 4f electrons held in the core, so their moment and levels are left out. Its PAW file is pslibrary's, regenerated with an added f projector that was set by agreement with VASP.", "Tm's empty 4f level may really lie below the conduction band, and narrow the gap.", "Without spin–orbit coupling, the gap in r²SCAN of a compound of Pb, Bi or Po can be far wider than the real one, as it is in PbTe and Bi₂Te₃.", "With spin–orbit coupling a gap in r²SCAN is usually too narrow, so it needn't be nearer the real one than the gap without.", "The ground state's values with spin–orbit coupling are our DFT code's without it, plus the changes that VASP finds in r²SCAN, since our DFT code can't add it with our PAW files that hold 4f electrons in the core."], "caution": "Some of these results are doubtful; see the notes after them.", "values": {"refractive_index_at_long_wavelengths": 3.03, "electronic_permittivity": 9.18, "refractive_index_at_589_nm": 3.47, "refractive_index_at_589_nm_by_polarisation": {"nearly perpendicular to the ab plane": 3.29, "at 3° from a": 3.55, "along b": 3.56}, "birefringence_at_long_wavelengths": 0.164, "birefringence_at_589_nm": 0.271, "abbe_number": null, "onset_of_direct_absorption_at_1_per_μm_eV": 2.72, "onset_above_band_gap_eV": 0.52, "onset_of_direct_absorption_at_10_per_μm_eV": 2.85, "direct_absorption_at_589_nm_per_μm": 0, "efficiency_of_an_ideal_solar_cell_0.5_μm_thick_by_direct_absorption_percent": 7.3}, "structure": {"cell": {"a": 7.081, "b": 12.288, "c": 6.964, "beta": 109.81}, "sites": [["Li", "2a", 0, 0, 0], ["Li", "4g", 0, 0.3216, 0], ["Tm", "2d", 0, 0.5, 0.5], ["Bi", "4h", 0, 0.1652, 0.5], ["Se", "4i", 0.2617, 0, 0.7562], ["Se", "8j", 0.247, 0.3386, 0.7571]], "relaxed_in": "r²SCAN", "starting_structure": "a calculated one from the Alexandria database"}, "ground_state": {"method": "r²SCAN", "program": "our DFT code", "energy_above_hull_meV_per_atom": 6, "magnetic_order_without_4f_moments": "none"}, "notes_on_the_results": {"notes": ["Every transition is moved up by 0.22 eV, which makes the least direct gap 2.52 eV, as in HSE06. The band gap in HSE06 is 2.20 eV, and without phonons nothing is absorbed between the two.", "The transition across r²SCAN's least direct gap, at the zone-boundary point k = (0, 1, 0), is forbidden or nearly so: its Kane energy 2|p|²/m is under 0.01 eV. The first transition at that point whose mean Kane energy is 1 eV or more lies 0.39 eV higher.", "Some polarisation reaches 1 per μm at 2.63 eV, and at 2.76 eV all of them do, a spread of 0.13 eV. The first polarisation lies along b and the last at 4° from a, 90° apart.", "Up to 10 eV, the mean ε₂, smoothed by 0.1 eV, has peaks of 21 at 3.8 eV and 6.5 at 6.7 eV.", "The mean index rises by 0.5148 from 656 to 486 nm, for an Abbe number of 4.8, which doesn't count, since the crystal absorbs at or near those wavelengths.", "Sunlight (AM1.5G) offers 10.6 mA/cm² above the band gap of 2.20 eV, of which a film 500 nm thick on a mirror, with no reflection at its front, absorbs 4.3 by direct transitions. With only the radiative loss of a perfect absorber with that gap, a film's efficiency would be 7.3%. With so indirect a gap a real film also absorbs with a phonon's help, as silicon does, and could be far more efficient.", "Spin–orbit coupling, which is left out, narrows the least direct gap by an estimated 0.50 eV, and may move the onsets by as much. The absorption at 589 nm could then be much stronger. A solar cell's efficiency could be far from this one.", "The remaining notes are on the crystal's structure and ground state.", "The ground state's band edges weren't searched for again with spin–orbit coupling, so its gap with that may be too wide."]}, "run_times": {"this_property": ["Our DFT code, HSE06 single point with band energies (12 atoms, 36 k-points, bands at 6 k-points): 2.4 min on 16 vCPUs (Intel Xeon).", "Our DFT code, r²SCAN single point with independent-particle optics (12 atoms, 4×4×4 k-mesh, 131 bands, k·p interpolation between the k-points): 2.1 min on 4 vCPUs (Intel Xeon).", "Our DFT code, r²SCAN single point with independent-particle optics (12 atoms, 4×4×4 k-mesh, 1 k-point for the optics, 26 empty bands): 39 s on 4 vCPUs (Intel Xeon).", "Together these used 50 vCPU-minutes."]}}